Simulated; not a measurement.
{"formula": "TmAgTe2", "space_group": "P-42_1m", "property": "relaxed structure and formation energy", "method": {"name": "r²SCAN+rVV10", "program": "our DFT code", "known_error": "On compounds with a large volume per atom in our tests, it missed measured formation enthalpies by 0.06 eV per atom and volumes by 1.7% on average. Its competing phases and elements may have used any of our builds. Put on one zero, their energies agreed within 0.13 meV per atom in nine of ten, but about one magnetic run in fifty ended in another state."}, "notes": ["A learned potential took the relaxation's first steps, and DFT finished it. No distortion of lower symmetry was looked for, except any that an order of spins or orbitals brings, so the crystal may be unstable against one.", "The values with spin–orbit coupling rest on a further run, with no atom moved. All the others leave it out. In our tests on six compounds, our DFT code and VASP differed by 0.01 eV per atom on average in the coupling's effect on the formation energy.", "The hull is built from a list of measured and predicted phases of these elements, in the same method. Most of those were relaxed by a learned potential and then loosely by DFT, which in a few left the potential's cell as it was.", "Tm is calculated as trivalent, with its 4f electrons held in the core, so their moment and levels are left out. Its PAW file is pslibrary's, regenerated with an added f projector that was set by agreement with VASP.", "Holding 4f in the core leaves false steps in formation energy from one lanthanide to the next. The energy above the hull mostly cancels these steps. A frozen 4f shell overstates the lanthanides' contraction. In our r²SCAN tests against measured cells, insulators' volumes were typically 2% too large with Pr or Nd and 1 to 2% too small with Dy to Tm, against 0.5% too large with Y, La or Lu. Tm's empty 4f level may really lie below the conduction band, and narrow the gap.", "r²SCAN+rVV10 puts Cu's and Ag's filled d levels too high, so such a compound's gap is typically 0.6 to 1.1 eV too narrow, and can close.", "Its values with spin–orbit coupling are our DFT code's without it, plus the changes that VASP finds in r²SCAN, since our DFT code can't add it with our PAW files that hold 4f electrons in the core."], "values": {"formation_energy_eV_per_atom": -1.052, "energy_above_hull_meV_per_atom": 0, "band_gap_eV": 1.04, "gap_is_direct": false, "least_direct_gap_eV": 1.09, "density_g_per_cm3": 7.8, "volume_Å3_per_atom": 28.32, "magnetic_order_without_4f_moments": "none", "formation_energy_with_spin_orbit_eV_per_atom": -1.038, "band_gap_with_spin_orbit_eV": 0.98, "least_direct_gap_with_spin_orbit_eV": 1.02, "dimensions_of_bonding": 3, "is_polar": false, "nearest_neighbours_Å": {"Ag–Te": 2.86, "Tm–Te": 2.99}, "neighbours": {"Ag": "4 Te at 2.86 Å and 4 Tm at 3.63 Å [AgTe₄ tetrahedron, angles 102 to 125°]", "Tm": "6 Te (2 at 2.99, 2 at 3.00 and 2 at 3.09 Å) and 4 Ag at 3.63 Å [TmTe₆ octahedron, angles 81 to 97°]", "Te": "2 Ag at 2.86 Å and 3 Tm (1 at 2.99, 1 at 3.00 and 1 at 3.09 Å)"}, "lowest_mixture_of_other_formulas": [{"formula": "Tm2Te3", "space_group": "Fddd", "share_of_atoms": 0.625, "formation_energy_eV_per_atom": -1.635, "structure_is_from": "the Materials Project"}, {"formula": "Ag2Te", "space_group": "P2_1/c", "share_of_atoms": 0.375, "formation_energy_eV_per_atom": -0.081, "structure_is_from": "the Materials Project"}], "energy_above_that_mixture_meV_per_atom": 0}, "measured": ["Measured: density 7.78 g/cm³ (tetragonal, AgGdTe2 type, X-ray)."], "structure": {"cell": {"a": 7.041, "c": 4.57}, "sites": [["Ag", "2a", 0, 0, 0], ["Tm", "2c", 0, 0.5, 0.1973], ["Te", "4e", 0.2023, 0.7023, 0.7096]], "relaxed_in": "r²SCAN+rVV10", "before_relaxation": {"source": "a calculated one from the Materials Project", "space_group": "P-42_1m", "cell": {"a": 7.091, "c": 4.608}, "sites": [["Ag", "2a", 0, 0, 0], ["Tm", "2c", 0, 0.5, 0.2031], ["Te", "4e", 0.2018, 0.7018, 0.7149]]}}, "notes_on_the_results": {"notes": ["Through its 4 Te, Ag shares edges with 4 Tm, and corners with 4 Ag (Ag–Te–Ag 121°) and 4 Tm. Through its 6 Te, Tm shares edges with 4 Ag and 2 Tm, and corners with 4 Ag and 8 Tm (Tm–Te–Tm 124 to 139°).", "The formation energy is relative to fcc Ag, hcp Tm (taken without spin, though weak 5d moments would lower that metal by about 25 meV per atom in r²SCAN with 4f frozen) and trigonal Te.", "Another structure of this formula, one from the Materials Project in space group P-3m1, lies 6 meV per atom above the crystal.", "The relaxed crystal is itself among the listed phases, one from the Materials Project, and the Materials Project or the COD lists a sample in its space group.", "No moments survive from a start with parallel spins.", "The band gap is indirect, from Γ to a point near k = (0, 0, 0.06). At their nearest, the two edges' k-points lie 0.08 Å⁻¹ apart. The least direct gap lies at a point near k = (0, 0, 0.03). Here k is in the reciprocal axes of the conventional cell.", "In VASP's r²SCAN, the gap with spin–orbit coupling is 1.01 eV, against 1.07 eV without it."]}, "run_times": {"relaxation_and_ground_state": ["Our DFT code, r²SCAN+rVV10 single point, 2 runs (8 atoms): 12 s (48 k-points, spin-polarised) and 13 s (160 k-points) on 4 vCPUs (AMD EPYC).", "Our DFT code, r²SCAN+rVV10 relaxation (8 atoms, 48 k-points, 5 steps): 19 s on 4 vCPUs (AMD EPYC).", "Our DFT code, r²SCAN+rVV10 single point with band energies, 5 runs (8 atoms, 48 k-points): from 9 s (bands at 4 k-points) to 21 s (bands at 46 k-points) on 4 vCPUs (AMD EPYC), summing to 65 s."]}}